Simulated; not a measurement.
{"film": "amorphous In–Ga oxide (In:Ga = 1:5)", "defect": "one added H", "series": "Added H atoms in amorphous In–Ga oxide (In:Ga = 1:5), from site to site", "method": "Plane-wave PAW DFT in our DFT code, at the one k-point (¼, ¼, ¼) and at the film's own fixed lattice. r²SCAN found the structures, with the middle of a smooth cutoff at 330 eV in the searches and then at 540 eV. HSE06, DD-PBE0 and HISS are single points at those structures, at 510 eV. DD-PBE0 has 1/ε∞ = 0.298 of exact exchange, by the film's calculated ε∞, and HISS is a double range-separated hybrid. An even number of electrons was relaxed without spin, and then tested for a lower magnetic state in r²SCAN, but in the hybrids only at saddles with a narrow gap. \"HSE06, relaxed\" is no single point, but has each structure converged again in HSE06. At each charge DFT relaxed starting structures about the site, and for a full shell that stayed there a learned potential proposed more. The lowest form at the site was taken, which needn't be the lowest in the cell. Where hops were searched, it then settled, step by step, into any lower minimum that it reaches with its electrons kept, either over less than 0.2 eV or, if that minimum is no hop away, by a way no higher than its lowest hop. Values are for the settled form unless they say otherwise. H was searched throughout one sphere, of radius 3.5 Å about an O, so its forms lie at different places. At +1 it's a hydroxyl. At −1 it was searched as H⁻ on metal, and separately as a hydroxyl beside two electrons that metals trap within 4.2 Å of the H, and a level takes the lower of those in each method unless it says otherwise. That second search mostly began by drawing two metals together as the O between them made way. It had no learned potential, hops or settling, so how fast its form arises is unknown, and charge 0 wasn't started from it. A formation energy has the Fermi level at the conduction edge, counts O from ½O₂ and H from ½H₂ at rest, and has Kumagai and Oba's correction for a charge's images. A level (q/q′) is the Fermi level at which those charges tie. Levels are counted from the same method's conduction edge in the perfect cell, with its atoms at rest, so a negative one is in the gap and a positive one in the band. That edge is at Γ, from a 2×2×2 mesh. Electrons that spread over more than a quarter of the atoms are the band's, and give no value. Atoms' shares and charges, lengths and harmonic wavenumbers are r²SCAN's. A free energy adds the ideal gas and three modes for each atom that comes or goes, and no other change in the film's vibrations or edges. To see whether the glass itself had relaxed, each full shell's form was undone, with any missing O put back in the best of up to 25 holes. A form one hop away wasn't, and may include such a gain. It's the end of one of the lowest few hops, and others may end lower. In, Ga and Zn count as bonded to O within 2.65, 2.35 and 2.5 Å, and to H within 2.45, 2.2 and 2.25. A bond to O is broken or made if it passes that by 0.15 Å on both sides. Coordinates are in Å from the O, the vacant site, the H or the middle of two H.", "film's_making": "The film is modelled by 8 cubic, periodic and stoichiometric cells of 180 atoms, with no surface and no hydrogen of their own. A learned potential cooled each from a melt, at 10 K/ps from 1,900 to 700 K, at no pressure. r²SCAN relaxed the cells to zero pressure, though a cube keeps a shear stress of about 1 GPa, and aged them: it put a vacancy (neutral, and +2) or a proton at each O, or a hydride beside each metal atom, relaxed, undid that and relaxed again, and kept any form that was over 0.04 eV lower with no O–O or metal–metal bond. A wider search can still find lower ones. A sputtered or ALD film isn't made so, and its structure may differ.", "known_errors": "At 34 sites r²SCAN's search was repeated with twice the effort and another seed. Of their 60 forms, 49 kept their energy within 0.05 eV. Seven came out lower, by up to 0.4 eV (about 30% of r²SCAN's gap), and four higher, by up to 0.75. Forms in five compositions were relaxed again in cells eight times as large, in r²SCAN at the lower cutoff and with no new search. Some bare vacancies then gave their electrons to the band, and fell by 0.4 to 1.5 eV (30% of r²SCAN's gap or more), so the small cell can hold forms that a film wouldn't. They were all three neutral ones whose filled level lay within 0.3 eV of the conduction edge, three of 13 from there to 0.7, and seven of nine at +1 within 0.6, but none of 13 deeper forms. With electrons kept at the defect, 39 levels moved by 0.05 eV (root mean square; 4% of that gap), and 81 formation energies by 0.06, but 20 others, in which more than five atoms move over 0.5 Å, by 0.18 (15%). At the same structures, 16 r²SCAN levels differed in VASP by 0.04 eV, and 40 formation energies by 0.07 (root mean squares; 3 and 5% of the gap). From each method's conduction edge, 29 levels lay on average 0.57 eV higher in r²SCAN than in the RPA with G₀W₀'s edge, and 0.40 higher in HSE06 (19 and 14% of G₀W₀'s gap). DD-PBE0's and HISS's differed from the RPA's by 2 and 5% of it (root mean squares), though their gaps are 17% wider. Those tests were made before the hydroxyl was searched at −1. With about twice the starts its energy stayed within 0.05 eV at 17 of 24 sites, fell at six, by up to 0.3 eV (about 25% of r²SCAN's gap), and rose at one, by 0.4. A site then also starts from the whole cell's other minima, which lowered about one in eight, by a median of 0.3 eV and up to 1.2. Others may be missed by as much. In cells eight times as large, 20 forms with two electrons trapped beside one H were relaxed again too. Five of the nine whose filled level lay over r²SCAN's conduction edge or within 0.3 eV of it gave them to the band, but none of 11 deeper ones. With their electrons kept, their levels moved by 0.05 eV (root mean square; 3% of r²SCAN's gap). With the hydroxyl, 13 r²SCAN levels differed in VASP by 0.02 eV (2% of the gap), and 11 lay on average 0.57 eV over the RPA's, HSE06's 0.36 over, DD-PBE0's 0.04 under and HISS's 0.06 over (19, 12, 1 and 2% of G₀W₀'s gap). The correction for images puts its whole charge at the H, which by a model of two point charges lowers its level by about 0.02 eV.", "lab_check": "We found no measured thermodynamic level or formation energy of this defect in an amorphous film, so those and their trends with composition are unchecked. r²SCAN and HSE06 make H a shallow donor in crystalline ZnO, In₂O₃ and β-Ga₂O₃, as H or muonium is observed to be, while DD-PBE0 and HISS put its (+1/−1) level 0.3 eV under β-Ga₂O₃'s conduction edge. In dense amorphous InGaZnO₄ each method makes the lowest H⁺ stabler than the lowest H⁻ up to the conduction edge, in all eight cells, and in HSE06 no neutral atom was stable at any of 58 sites, as measured carriers and muons imply. A hydroxyl beside two trapped electrons, which was searched after that check, is stabler than the cell's lowest H⁺ at the edge in one of them in DD-PBE0 and HISS, and in none in r²SCAN or HSE06. With no bar set, H⁻'s filled level there (at the 50 or so sites where it stood out from the valence band) was on average 27% shallower in HSE06 than a measured state that grows with H but may be OH's, and 3 to 6% deeper in HISS and DD-PBE0. Five of hydrogen's harmonic wavenumbers in crystalline ZnO and In₂O₃ were 5.3% from measured ones in r²SCAN (root mean square, with the stretches' anharmonicity taken out), which just misses our bar of 5%. HSE06's gap of amorphous InGaZnO₄ is 21% under measured ones, and DD-PBE0's and HISS's are 8 to 9% over.", "cell": {"atoms": "In12 Ga60 O108", "side_Å": 12.98, "film's_density_g/cm³": 5.5}, "site": "cell 2, site 177, an O that was chosen at random, apart from its cell's others", "cell's_gap_eV": {"r²SCAN": 2.07, "HSE06": 3.18, "DD-PBE0": 4.38, "HISS": 4.22, "HSE06, relaxed": 3.21}, "calculated_static_permittivity_in_the_correction": 11.8, "charges": [{"charge": "+1", "starting_structures": "60, of which 15 went to another place or bonding", "hydrogen_is": "a hydroxyl", "hydrogen": [{"nearest_O_Å": 0.982, "next_O_Å": 1.78, "between_those_O_Å": 2.67, "nearest_O's_metals": "Ga at 1.86 Å (4 O), Ga at 1.96 Å (5 O)", "Bader_charge_e": 0.63}], "from_the_chosen_site_Å": 3.4, "film's_change": {"furthest_move": "Ga by 1.13 Å", "move_over_0.5_Å": "1 Ga and 1 O", "bonds_broken": "1 Ga–O", "bonds_made": "1 Ga–O"}, "atoms_within_3.5_Å_xyz": "H 0.00 0.00 0.00; O 0.47 -0.42 0.76; O -1.47 0.14 -1.00; Ga 0.53 -2.21 0.27; O -0.42 2.09 1.05; Ga 0.66 0.98 2.12; Ga -1.63 1.88 -0.35; O 1.48 0.77 -2.14; Ga -2.27 -1.61 -0.48; O 1.28 -2.49 -1.34; O -1.14 -2.93 0.36; O -2.92 -1.03 1.23; Ga -1.88 -0.16 -2.82; O 2.50 1.07 2.15; O -1.68 -1.94 -2.34; O -1.23 2.59 -2.00", "H's_wavenumbers_cm⁻¹": [3392, 1265, 616], "formation_energy_eV": {"r²SCAN": -0.22, "HSE06": 0.01, "DD-PBE0": 0.48, "HISS": 0.36, "HSE06, relaxed": 0.02}, "of_which_the_images'_correction_in_r²SCAN_eV": 0.1, "to_add_for_a_free_energy_eV": {"for its H, against 0.05 bar of H₂": {"100 °C": 0.44}}}, {"charge": "0", "searched_without": "any start from the hydroxyl beside trapped electrons, which with one electron may be a form too, and the lowest", "starting_structures": "2, of which 1 gave electrons to the conduction band", "hydrogen_is": "H on metal", "hydrogen": [{"nearest_O_Å": 2.309, "its_metals": "Ga at 2.18 Å (4 O)", "Bader_charge_e": -0.02}], "from_the_chosen_site_Å": 2.47, "film's_change": {"furthest_move": "O by 0.12 Å"}, "formation_energy_eV": {"r²SCAN": 2.21, "HSE06": 2.4, "DD-PBE0": 2.41, "HISS": 2.44}}, {"charge": "−1", "searched_as": "H⁻ on metal", "starting_structures": "45, of which 8 went to another place or bonding and 5 gave electrons to the conduction band", "hydrogen_is": "H on metal", "hydrogen": [{"nearest_O_Å": 2.481, "its_metals": "Ga at 1.60 Å (4 O)", "Bader_charge_e": -0.42}], "from_the_chosen_site_Å": 2.96, "film's_change": {"furthest_move": "O by 0.65 Å", "move_over_0.5_Å": "1 O", "bonds_made": "1 In–O"}, "atoms_within_3.5_Å_xyz": "H 0.00 0.00 0.00; Ga -1.05 -1.15 0.36; In 0.78 -0.52 -2.29; O -0.60 -1.96 -1.40; O -0.14 1.49 -2.05; O -1.83 0.03 1.76; O -0.02 -2.29 1.59; O 2.45 -0.71 1.19; O 0.82 1.69 2.30; Ga -1.03 1.61 2.34; O 2.48 0.87 -1.54; Ga 1.40 2.35 -1.62; O -3.06 0.71 -0.94; Ga 1.86 -2.39 1.66; O 2.13 -2.09 -1.74; O -2.70 -2.17 0.44", "H's_wavenumbers_cm⁻¹": [1745, 883, 627], "highest_filled_Kohn–Sham_level_with_over_8%_on_H,_where_near_or_over_the_valence_edge_eV": {"r²SCAN": -1.52, "HSE06": -2.41, "DD-PBE0": -3.53, "HISS": -3.22, "HSE06, relaxed": -2.4}, "formation_energy_eV": {"r²SCAN": 1.12, "HSE06": 1.04, "DD-PBE0": 0.57, "HISS": 0.78, "HSE06, relaxed": 1.01}, "of_which_the_images'_correction_in_r²SCAN_eV": 0.12, "to_add_for_a_free_energy_eV": {"for its H, against 0.05 bar of H₂": {"100 °C": 0.32, "250 °C": 0.44}}}, {"charge": "−1", "searched_as": "a hydroxyl beside two trapped electrons", "starting_structures": "96, of which 18 gave electrons to the conduction band, 9 went to another place or bonding and 6 trapped their charge elsewhere in the film", "hydrogen_is": "a hydroxyl", "hydrogen": [{"nearest_O_Å": 0.979, "next_O_Å": 1.86, "between_those_O_Å": 2.84, "nearest_O's_metals": "Ga at 2.00 Å (4 O), In at 2.05 Å (6 O)", "Bader_charge_e": 0.61}], "trapped_electrons": {"of_the_highest_filled_level": "Ga with 3 O has 25% (and gains 0.75 e), Ga with 4 O has 16% (and gains 0.39 e)", "closest_of_those_metals": "Ga–Ga at 2.43 Å, against 3.02 in the perfect film"}, "from_the_chosen_site_Å": 3.27, "film's_change": {"furthest_move": "O by 1.50 Å", "move_over_0.5_Å": "1 O", "bonds_broken": "1 Ga–O"}, "atoms_within_3.5_Å_xyz": "H 0.00 0.00 0.00; O 0.57 0.36 -0.71; O -1.28 -0.57 1.23; Ga 2.10 -0.88 -1.09; In 0.76 2.40 -0.55; O -0.44 2.29 1.26; O 0.63 -1.95 -1.76; Ga -2.54 -0.95 -0.08; O -2.25 -0.12 -1.70; Ga -1.56 1.13 2.27; Ga -0.36 -1.74 2.48; Ga -0.37 -0.95 -2.95; O 1.48 -1.73 2.41; O -0.34 0.01 3.46; O -0.46 0.82 -3.36", "H's_wavenumbers_cm⁻¹": [3440, 1052, 744], "trapped_electrons'_Kohn–Sham_level_eV": {"r²SCAN": -0.93, "HSE06": -1.65, "DD-PBE0": -2.72, "HISS": -2.32, "HSE06, relaxed": -1.71}, "formation_energy_eV": {"r²SCAN": 0.63, "HSE06": 0.39, "DD-PBE0": -0.1, "HISS": 0.03, "HSE06, relaxed": 0.35}, "of_which_the_images'_correction_in_r²SCAN_eV": 0.12, "to_add_for_a_free_energy_eV": {"for its H, against 0.05 bar of H₂": {"100 °C": 0.44}}, "relaxed_at_+1,_in_r²SCAN_at_the_lower_cutoff": {"over_the_form_given_at_+1_eV": 0.79, "film's_furthest_atom_from_its_first_place_Å": 0.35}}], "level_(+1/−1)_from_the_conduction_edge_eV": {"r²SCAN": 0.42, "HSE06": 0.19, "DD-PBE0": -0.29, "HISS": -0.17, "HSE06, relaxed": 0.17}, "that_level_with_each_form_at_−1_eV": {"searched as H⁻ on metal": {"r²SCAN": 0.67, "HSE06": 0.52, "DD-PBE0": 0.04, "HISS": 0.21, "HSE06, relaxed": 0.5}, "searched as a hydroxyl beside two trapped electrons": {"r²SCAN": 0.42, "HSE06": 0.19, "DD-PBE0": -0.29, "HISS": -0.17, "HSE06, relaxed": 0.17}}, "stable_charge_at_the_conduction_edge,_before_any_hop": {"r²SCAN": "+1", "HSE06": "+1", "DD-PBE0": "−1", "HISS": "−1", "HSE06, relaxed": "+1"}, "those_methods_agree_on_it": false, "notes": ["At charge +1, the film doesn't go back once the defect is undone, but in r²SCAN stays 0.64 eV over where it began.", "At charge 0, relaxing in HSE06 led to another structure, with a move of 0.4 Å, so that has no value."], "note_on_the_runs": "A run of rough relaxations has up to four, with the time of all and the steps of the longest.", "run_times": ["rough r²SCAN relaxations of a search, in our DFT code, 59 runs (180 to 181 atoms): 123 to 2,499 s each on 4 vCPUs (AMD EPYC, Intel Xeon).", "relaxations with a learned potential, and not DFT, 2 runs (181 atoms): 7 to 8 s each on one shared H100.", "r²SCAN relaxation and single point, in our DFT code, 6 runs (180 to 181 atoms): 151 to 705 s each on 8 vCPUs (AMD EPYC, Intel Xeon).", "single points in HSE06, DD-PBE0, HISS, with the search for lower states, in our DFT code, 5 runs (180 to 181 atoms): 45 to 101 s each on one H100.", "HSE06 relaxation and single point, in our DFT code, 5 runs (180 to 181 atoms): 23 to 46 s each on one H100.", "r²SCAN force constants by finite differences, in our DFT code, 3 runs (181 atoms): 161 to 1,099 s each on 8 vCPUs (AMD EPYC, Intel Xeon).", "the molecule H₂ in each method, in our DFT code (2 atoms): 52 s on one H200.", "single points in r²SCAN, HSE06, DD-PBE0, HISS, with the search for lower states, in our DFT code (180 atoms): 142 s on one H100.", "single points in HSE06, with the search for lower states, in our DFT code (180 atoms): 39 s on one H100."]}